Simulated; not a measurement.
{"formula": "TiCu", "space_group": "P4mm", "property": "magnetic ground state among collinear orders", "method": {"name": "r²SCAN", "program": "dft", "known_error": "On metals with no moment on V to Ni or in an f shell in our tests, it told rightly whether a magnet has a net moment or is an antiferromagnet in 4 of 7, gave moments to 7 of 18 that have no magnetic order, and made weak magnets' moments several times too large. Its competing phases and elements may have used any of our builds. Put on one zero, their energies agreed within 0.13 meV per atom in nine of ten, but about one magnetic run in fifty ended in another state."}, "notes": ["The moments are spins alone, and a site's is that within a sphere whose radius is about 0.4 of its atom's shortest bond.", "A label such as Ti1 counts that element's sites, in the structure's order.", "r²SCAN can give a metal moments that are too large, or that the real one lacks, and can choose the wrong order."], "caution": "Some of these results are doubtful; see the notes after them.", "values": {"magnetic_order": "antiferromagnetic", "kind_of_order_is_decided_in_this_method": false, "net_moment_μB_per_formula_unit": 0.0, "site_moments_μB": {"Ti1": [0.48, -0.48], "Cu2": [0.05, -0.05], "Cu3": [0.03, -0.03]}, "list_of_orders": [{"order": "parallel spins", "energy_meV_per_magnetic_atom": 0}, {"order": "the ground state's order (spins opposed in none of the Ti1–Ti1 pairs at 3.06 Å, none at 4.33 Å and all at 9.11 Å)", "energy_meV_per_magnetic_atom": 0.6}, {"order": "spins opposed in 1/4 of the Ti1–Ti1 pairs at 3.06 Å, half at 4.33 Å and none at 9.11 Å", "energy_meV_per_magnetic_atom": 18.3}, {"order": "spins opposed in half of the Ti1–Ti1 pairs at 3.06 Å, half at 4.33 Å and none at 9.11 Å", "energy_meV_per_magnetic_atom": 32}]}, "structure": {"cell": {"a": 3.061, "c": 9.108}, "sites": [["Ti", "1a", 0, 0, 0], ["Ti", "1a", 0, 0, 0.3452], ["Ti", "1b", 0.5, 0.5, 0.539], ["Cu", "1a", 0, 0, 0.7014], ["Cu", "1b", 0.5, 0.5, 0.17], ["Cu", "1b", 0.5, 0.5, 0.8409]], "relaxed_in": "r²SCAN", "starting_structure": "a calculated one from the Alexandria database"}, "ground_state": {"method": "r²SCAN", "program": "dft", "energy_above_hull_meV_per_atom": 40}, "notes_on_the_results": {"notes": ["By their coarse meshes of k-points, the list's energies can be several meV off.", "The crystal lies 40 meV per atom above another structure of this formula, a measured one (COD 1524654) in space group P4/nmm.", "The magnetic order is undecided, since the lowest states are too close to rank with confidence. The values are for one of them. Spins are parallel out to 8.66 Å, and opposed in all of the Ti1–Ti1 pairs at 9.11 Å and in none at 9.18 Å. The spins form alternating (001) layers, 9.1 Å apart.", "This is the lowest state found from nine collinear starts. The list's distances and energies, per magnetic atom, are from rougher runs with fewer k-points, on the structure relaxed from parallel spins. With the full k-points, and relaxed only where that promised a gain, this state lies 3.7 meV per magnetic atom below parallel spins. Relaxing this order promised next to no gain, so its structure is the one to which the parallel start relaxed. The list leaves out further states, from +38 up. The atoms that count as magnetic here are 1/3 of the Ti."]}}